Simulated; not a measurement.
{"formula": "YAsO3", "space_group": "R-3", "property": "Bader charges", "method": {"name": "r²SCAN+rVV10, with Bader's analysis of the density", "program": "our DFT code", "known_error": "In our tests on over 100 crystals, our DFT code's and VASP's mean charges of an element differed by 0.01 e in the median, and by about 0.3 e at most, in perchlorates, where our DFT code's match a calculation with all the electrons."}, "notes": ["A Bader charge is not an oxidation state: in a salt it's usually smaller, and in an alloy it also counts how the atoms share the space.", "Our own script averages the atoms' charges, and gives any maximum of the density on a bond between two like atoms of a non-metal or metalloid to those atoms.", "The remaining notes are on the crystal's structure and ground state.", "The gap in r²SCAN+rVV10 is typically 20 to 30% too narrow, by our tests."], "caution": "The crystal's structure or ground state is in some doubt; see the notes after the results.", "structure": {"cell": {"a": 6, "c": 16.098}, "sites": [["Y", "6c", 0, 0, 0.133], ["As", "6c", 0, 0, 0.3139], ["O", "18f", 0.0506, 0.4972, 0.4154]], "relaxed_in": "r²SCAN+rVV10", "starting_structure": "a calculated one from the Alexandria database"}, "values": {"mean_charges_e": {"Y": 2.26, "As": 1.77, "O": -1.34}, "mean_basin_volumes_Å3": {"Y": 14.1, "As": 17.8, "O": 16.5}}, "ground_state": {"method": "r²SCAN+rVV10", "program": "our DFT code", "energy_above_hull_meV_per_atom": 156, "magnetic_order": "none"}, "notes_on_the_results": {"notes": ["The basins leave out 3% of the cell, where the density is under 0.001 electrons per bohr³.", "The remaining notes are on the crystal's structure and ground state.", "Another structure of this formula, one built by analogy with a form of LaAsO₃, in space group P2_1/m, lies 82 meV per atom below the crystal."]}, "run_times": {"this_property": ["Our DFT code, r²SCAN+rVV10 single point with Bader charges (10 atoms, 245 k-points): 22 s on 4 vCPUs (AMD EPYC)."]}}